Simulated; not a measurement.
{"formula": "Y6MgSe8", "space_group": "Fm-3m", "property": "electric field gradients and quadrupole couplings", "method": {"name": "r²SCAN+rVV10", "program": "dft", "known_error": "In our tests on 74 crystals, 83 quadrupole couplings of various elements lay typically 10% from the measured ones, and within 25% four times in five, though small ones can be far off."}, "notes": ["The gradients are for atoms at rest. Vzz is the tensor's principal value of largest size. A site's number counts its element's sites in the structure's order."], "caution": "Some of these results are doubtful; see the notes after them.", "structure": {"cell": {"a": 11.412}, "sites": [["Y", "24d", 0, 0.25, 0.25], ["Mg", "4a", 0, 0, 0], ["Se", "8c", 0.25, 0.25, 0.25], ["Se", "24e", 0.2436, 0, 0]], "relaxed_in": "r²SCAN+rVV10", "starting_structure": "a calculated one from the Alexandria database"}, "values": {"sites": {"Y": {"Vzz_1e21_V_per_m2": -0.6, "asymmetry": 0.37}, "Mg": {"Vzz_1e21_V_per_m2": 0.0}, "Se1": {"Vzz_1e21_V_per_m2": 0.0}, "Se2": {"Vzz_1e21_V_per_m2": -1.05, "asymmetry": 0.0, "Vzz_axis": "along ⟨100⟩ (towards a neighbouring Mg)"}}}, "ground_state": {"method": "r²SCAN+rVV10", "program": "dft", "energy_above_hull_meV_per_atom": 15, "magnetic_order": "none"}, "notes_on_the_results": {"notes": ["By Löwdin's projections, Se2's p orbital along the axis of Vzz holds 1.68 electrons, and the two across it 1.58 each on average. These counts move charge from anions to cations, so they compare only between sites with like neighbours, and to about 0.03 electron. In our tests an imbalance of under 0.2 electron followed the gradient poorly.", "At Y, a coarser mesh of k-points may change the gradient by up to a quarter, or by 0.04 × 10²¹ V/m² where it is small."]}, "run_times": {"this_property": ["r²SCAN+rVV10 single point with electric field gradients (15 atoms, 8×8×8 k-mesh): 10 s on 16 vCPUs (AMD EPYC).", "r²SCAN+rVV10 single point with electric field gradients (15 atoms, 6×6×6 k-mesh): 26 s on 4 vCPUs (AMD EPYC).", "r²SCAN+rVV10 single point (15 atoms, 6×6×6 k-mesh): 27 s on 4 vCPUs (AMD EPYC).", "Together these used 6.2 vCPU-minutes."]}}